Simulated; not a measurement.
{"formula": "LaY5Mg4", "space_group": "P4/mmm", "property": "plasma frequency and Fermi velocity", "method": {"name": "r²SCAN", "program": "The DFT code and BoltzTraP2 26.3.1", "known_error": "In our tests on 28 metals, its plasma frequencies missed the measured ones by 13% in the median and were mostly too high, most of all in the magnets Fe and FeSn, at 1.7 and 2.6 times the measured."}, "notes": ["BoltzTraP2 interpolated the bands from 1197 irreducible k-points. The sums over the Fermi surface are at 300 K, without spin–orbit coupling. The plasma frequency is Drude's, unscreened. All electrons are taken to have one mean free path λ, which isn't calculated. Correlations that make electrons heavier are left out.", "These are the figures of the magnetic order that is given, and can change much with that order."], "caution": "The crystal's structure or ground state is in some doubt; see the notes after the results.", "structure": {"cell": {"a": 3.785, "c": 20.504}, "sites": [["La", "1a", 0, 0, 0], ["Y", "1d", 0.5, 0.5, 0.5], ["Y", "2h", 0.5, 0.5, 0.1229], ["Y", "2h", 0.5, 0.5, 0.3109], ["Mg", "2g", 0, 0, 0.2171], ["Mg", "2g", 0, 0, 0.4051]], "relaxed_in": "r²SCAN", "starting_structure": "a calculated one from the Alexandria database"}, "values": {"plasma_frequency_eV": 2.93, "rms_fermi_velocity_1e5_m_per_s": 3.0, "resistivity_times_mean_free_path_1e-16_ohm_m2": 18.8, "lowest_plasma_frequency_eV": 2.29, "highest_plasma_frequency_eV": 3.2, "resistivity_times_mean_free_path_along_best_axis_1e-16_ohm_m2": 16.1, "resistivity_times_mean_free_path_along_worst_axis_1e-16_ohm_m2": 28.8, "spin_polarisation_of_current_percent": 2}, "ground_state": {"method": "r²SCAN", "program": "dft", "energy_above_hull_meV_per_atom": 18, "magnetic_order": "ferrimagnetic", "kind_of_order_is_decided_in_this_method": false}, "notes_on_the_results": {"notes": ["The plasma frequency is 3.20 eV in the ab plane and 2.29 along c, with a root mean square of 2.93.", "The resistivity times λ is 16.1 × 10⁻¹⁶ Ω m² in the ab plane and 28.8 along c, with a harmonic mean of 18.8.", "The mean plasma frequency is 2.09 eV for the majority spin and 2.06 eV for the minority spin, which add in squares. In these sums the two spins have 0.46 and 0.61 states per eV and atom, with root-mean-square velocities of 3.27 and 2.78 × 10⁵ m/s. With one relaxation time, the current's spin polarisation is 2%, in favour of the majority spin.", "The remaining notes are on the crystal's structure and ground state.", "The magnetic order is undecided, since the lowest states are too close to rank with confidence. DFT often gives a metal weak moments that the real one lacks, so this one's may not be real."]}, "run_times": {"this_property": ["r²SCAN single point with band energies, 10 runs (10 atoms, 324 k-points, spin-polarised): from 33 s (bands at 44 k-points) to 64 s (bands at 598 k-points) on 16 vCPUs, summing to 8.4 min.", "BoltzTraP2, band interpolation and Boltzmann transport, 5 runs (10 atoms, 20 bands): from 6 s (44 irreducible k-points) to 20 s (1,197 irreducible k-points) on 4 vCPUs (AMD EPYC), summing to 48 s.", "Together these used 2.3 vCPU-hours."]}}